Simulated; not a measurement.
{"formula": "BaIrO4", "space_group": "P-1", "property": "Raman spectrum", "method": {"name": "harmonic modes at Γ, from force constants by displacements in r²SCAN", "program": "The DFT code, with our own scripts for the modes and their symmetries", "known_error": "In our tests on 11 magnets with a gap, ten of them with a U, half of 62 measured Raman lines were met within 1.2%, and nine in ten within 3.8%."}, "notes": ["Only a few kinds of bond are examined in naming a mode's motion, so it may also stretch others.", "Scattering by magnons is left out.", "Wavevectors q are in the reciprocal axes of the conventional cell.", "The values leave out spin–orbit coupling.", "The remaining notes are on the crystal's structure and ground state.", "The magnetic orders were compared without spin–orbit coupling, which is strong on Ir, and can change which is lowest.", "r²SCAN can choose the wrong magnetic order, or give one to a crystal that really has none."], "caution": "Some of these results are doubtful; see the notes after them.", "structure": {"cell": {"a": 5.677, "b": 6.207, "c": 6.346, "alpha": 102.33, "beta": 109.86, "gamma": 100.52}, "sites": [["Ba", "2i", 0.1447, 0.2479, 0.3365], ["Ir", "2i", 0.4966, 0.2516, 0.9962], ["O", "2i", 0.2091, 0.139, 0.7269], ["O", "2i", 0.3077, 0.9627, 0.0667], ["O", "2i", 0.3224, 0.6602, 0.6849], ["O", "2i", 0.3229, 0.5075, 0.0783]], "relaxed_in": "r²SCAN", "starting_structure": "a calculated one from the Alexandria database"}, "values": {"lines_allowed_by_symmetry": 18, "strongest_line_cm-1": null, "strongest_line_percent_of_area": null, "strongest_line_efficiency_1e-9_per_cm_per_sr": null, "total_efficiency_1e-9_per_cm_per_sr": null, "lines": [{"frequency_cm-1": 68, "symmetry": "Ag", "kinetic_energy_and_motion": "Ba 85%"}, {"frequency_cm-1": 88, "symmetry": "Ag", "kinetic_energy_and_motion": "O 50%, Ba 41%"}, {"frequency_cm-1": 108, "symmetry": "Ag", "kinetic_energy_and_motion": "Ba 87%"}, {"frequency_cm-1": 122, "symmetry": "Ag", "kinetic_energy_and_motion": "Ba 65%, O 32%"}, {"frequency_cm-1": 149, "symmetry": "Ag", "kinetic_energy_and_motion": "Ir 55%, O 41%"}, {"frequency_cm-1": 156, "symmetry": "Ag", "kinetic_energy_and_motion": "Ir 73%"}, {"frequency_cm-1": 225, "symmetry": "Ag", "kinetic_energy_and_motion": "O 72%, Ir 28%"}, {"frequency_cm-1": 252, "symmetry": "Ag", "kinetic_energy_and_motion": "O 55%, Ir 44%"}, {"frequency_cm-1": 280, "symmetry": "Ag", "kinetic_energy_and_motion": "O 54%, Ir 45%"}, {"frequency_cm-1": 302, "symmetry": "Ag", "kinetic_energy_and_motion": "O 86%"}, {"frequency_cm-1": 361, "symmetry": "Ag", "kinetic_energy_and_motion": "O 100%"}, {"frequency_cm-1": 404, "symmetry": "Ag", "kinetic_energy_and_motion": "O 100%"}, {"frequency_cm-1": 447, "symmetry": "Ag", "kinetic_energy_and_motion": "O 100%; stretches Ir–O"}, {"frequency_cm-1": 496, "symmetry": "Ag", "kinetic_energy_and_motion": "O 100%; stretches Ir–O"}, {"frequency_cm-1": 591, "symmetry": "Ag", "kinetic_energy_and_motion": "O 98%; stretches Ir–O"}, {"frequency_cm-1": 629, "symmetry": "Ag", "kinetic_energy_and_motion": "O 96%; stretches Ir–O"}, {"frequency_cm-1": 698, "symmetry": "Ag", "kinetic_energy_and_motion": "O 90%; stretches Ir–O"}, {"frequency_cm-1": 789, "symmetry": "Ag", "kinetic_energy_and_motion": "O 99%; stretches Ir–O"}], "optical_modes_by_where_symmetry_allows_them": {"Raman": "18Ag", "infrared": "15Au"}}, "ground_state": {"method": "r²SCAN", "program": "dft", "energy_above_hull_meV_per_atom": 71, "magnetic_order": "antiferromagnetic", "kind_of_order_is_decided_in_this_method": false}, "notes_on_the_results": {"notes": ["The lines' areas aren't calculated. The DFT code gives a magnet's only in a GGA, and in PBEsol without a U this one has no gap, or almost none.", "The lowest frequency is too near zero to tell whether the crystal would distort, since for such a vibration a real one under 60 cm⁻¹ can't be told from an imaginary one.", "An imaginary mode, Au at 47i cm⁻¹, isn't Raman-active, and so isn't among the lines.", "Its harmonic spectrum, by frozen waves, has a mode of 65i cm⁻¹ at q = (1/2, 0, 1/2), so the crystal may distort at 0 K, and all of this is for the undistorted structure.", "The remaining notes are on the crystal's structure and ground state.", "The crystal's relaxation began in space group C2/c with 12 atoms in the primitive cell, and didn't keep that symmetry.", "The magnetic order is undecided, since the lowest states are too close to rank with confidence.", "Without a U, the gap in r²SCAN of a compound with moments on an open d shell can be several times too narrow."]}, "run_times": {"this_property": ["r²SCAN finite-difference Γ-point phonons with their ground state (24 atoms, 120 k-points, spin-polarised): 26 min on 16 vCPUs (AMD EPYC).", "PBEsol single point (24 atoms, 24 k-points, spin-polarised): 20 s on 4 vCPUs (AMD EPYC).", "Together these used 6.9 vCPU-hours."]}}